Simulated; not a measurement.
{"fragment": "MoOF4", "formula": "MoOF4", "covered_by": "F*, 12 in the cell, or 10.7 a nm²", "face": "Mo(110)", "about": "Part of a network of reactions for the thermal atomic layer deposition of Mo on itself. The slab was cut from the crystal at rev-vdW-DF2's lattice (a = 3.149 Å), and is 6.7 Å thick, with its lowest 50% of atoms held. In rev-vdW-DF2's tests of this slab with Cl, CO and an adatom, a finer k-mesh than the energies' moved an energy of adsorption by up to 0.03 eV (1.5%), a wider cell (where the site was the same) by 0.02 eV (0.8%), and more held layers by 0.02 eV (0.9%), where the percentages are of those energies' mean size. ", "method": "Plane-wave PAW DFT in our DFT code. rev-vdW-DF2 made the structures and vibrations, from starts that learned potentials proposed, and r²SCAN+rVV10, optB88-vdW and RPBE are single points on those structures. optB88-vdW is close kin to rev-vdW-DF2, so their agreement shows little. RPBE has no dispersion, so it binds large fragments too weakly, to the slab and to each other. A star marks what is adsorbed. Energies are electronic, with no zero-point energy unless they say so. PET-MAD ran with D3 dispersion. The slab is Mo64, with its lowest 32 atoms held, in a cell of 1.12 nm² by 25 Å, with a dipole correction. Its k-mesh is 2×2 shifted for structures and 3×3 for energies, which are extrapolated from a Gaussian smearing of 0.2 eV. Each energy had a search for lower electronic states. rev-vdW-DF2's also tested for a magnet, and the other methods have spin only where it found one. In a bond or a structure the slab's atoms are marked (s) and the layer's (l), and z is from the slab's highest atom under the layer alone. Atoms count as bonded within 1.22 times the sum of their covalent radii plus 0.1 Å, and hollows of different stacking aren't told apart. Wavenumbers are with the slab held still, so by the reduced mass the stretch of a bond to one of its atoms is too low, by up to about half where that atom is much the lighter. The layer is held still too, so the stretch of a heavy atom's bond to one of its light atoms can be several times too low. The layer's copies are spectators, and whatever the equation names is added to them. Every structure has that same count, which stay whole on the slab but are arranged anew, and its energy is taken against the layer alone, as its own search arranged it, which needn't be the lowest way. What is added can squeeze the spectators into the rest of a small cell, which can cost more than on a wide face at this coverage. Only a metal atom that is added, bare or in a complex, may bond to spectators, and not if one of its ligands is their like. Any other bond to one counts as another species, and so as another step. Whether such a layer would form, or last at a process's temperature, isn't tested here.", "the_layer_alone_in_rev-vdW-DF2": {"copies_by_their_bonds": {"F to 3 Mo": 8, "F to 2 Mo": 4}}, "known_errors": ["Against 9 binding energies of H, O and small molecules on Ru, Rh and Ir, derived from measurements, the mean absolute error was 0.33 eV (29% of the mean size) in rev-vdW-DF2, 0.49 (43%) in r²SCAN+rVV10, 0.33 (29%) in optB88-vdW and 0.29 (25%) in RPBE. In rev-vdW-DF2, all of them were too strong. RPBE's error is mostly that of NH₃ and two alkanes, which it binds too weakly or not at all. In rev-vdW-DF2, 7 differences between them of over 0.2 eV (0.61 on average) were 25% off, and 100% had the right sign. So rev-vdW-DF2 missed our pass mark (0.2 eV and 25%, with differences under 50% off and 85% right in sign). Trends between faces are barely tested. No measured case had a halogen, a precursor or a large ligand, or was on Mo or a compound.", "In all 26 whole reactions that were checked against tabulated enthalpies (of metal halides, carbonyls and RuO₄), all four methods put the way from the gaseous precursor to the film too far uphill, by a mean 1.6 to 1.9 eV a molecule (47% to 57% of the mean size). Their spread doesn't show this error, and how it's shared among the steps is unknown.", "That check is of clean faces. Among spectators only two values were checked, water's binding among O on Ru and CO's barrier to burning among O on Rh (with 0.44 of a layer, against the measured 0.5), and the mean absolute error was 0.18 eV (20% of the mean size) in rev-vdW-DF2, 0.33 (37%) in r²SCAN+rVV10, 0.18 (21%) in optB88-vdW and 0.27 (30%) in RPBE. These are too few for a pass.", "A lower arrangement may exist. A fragment that is no step's reactant has seldom had such a start.", "Of 161 random states and tops on covered faces, a search twice as long from another seed found one lower by over 0.1 eV for 29 (18%), by 1.12 eV at most, and only a higher one for 25. It found one for 1 of the 2 that had none.", "In 14 random cases with no spin in the narrower cells, VASP's r²SCAN+rVV10 gave the saddles' heights over their two ends within 0.008 eV of this program's on average (1.0% of their mean size), and 0.04 eV at worst."], "search": "The learned potential PET-MAD relaxed 56 starts, and then 48 changes to the lowest. The starts brought the free molecule down onto the layer or into a hole in it, or took its poses from the clean face, so a lower form may lie behind a barrier. Some were set aside, as it bonded to a spectator (8 starts). Another learned potential relaxed the lowest again. DFT relaxed 6 of the proposed structures.", "reaction": "MoOF4(g) → MoOF4*", "its_energy_eV": {"covered": {"rev-vdW-DF2": -2.38, "r²SCAN+rVV10": -2.99, "optB88-vdW": -2.41, "RPBE": -0.54, "range": "2.45 eV, 118% of their mean size (0.61 eV without RPBE)", "signs": "agree"}, "clean": {"rev-vdW-DF2": -3.61, "r²SCAN+rVV10": -4.19, "optB88-vdW": -3.7, "RPBE": -2.01}}, "rise_from_the_clean_face_eV": {"rev-vdW-DF2": 1.23, "r²SCAN+rVV10": 1.2, "optB88-vdW": 1.29, "RPBE": 1.47, "range": "0.27 eV, 21% of their mean size (0.09 eV without RPBE)", "signs": "agree"}, "entrance": "PET-MAD pressed the molecule through the layer onto the slab and lifted it off in several ways, and DFT relaxed only the highest point of the lowest one or two, with the height of its centre held and springs that keep its bonds from stretching far, which can raise it. A point whose layer then moved by over 0.8 Å is passed over, so the easiest way in may be lower. It lay 3.3 Å from the slab, and at -0.08 eV against the free molecule in rev-vdW-DF2. So no clear barrier over the gas was seen, but the potential may hide one further in. The layer moved by up to 0.3 Å in that relaxation, so a point further in may lie higher.", "in_rev-vdW-DF2": {"bonded": "Mo to 4 Mo; F to 1 Mo (×2); O to 3 Mo", "bonded_on_the_clean_face": "Mo to 4 Mo; F to 1 Mo (×3); O to 3 Mo", "bonds_to_the_slab_Å": {"Mo1–Mo(s)": [2.65, 2.89, 3.08, 3.21], "F3–Mo(s)": [2.22], "F4–Mo(s)": [2.11], "O6–Mo(s)": [2.06, 2.11, 2.11]}, "own_bonds_Å": {"Mo1–F2": 1.86, "Mo1–F3": 1.98, "Mo1–F4": 2.04, "Mo1–F5": 1.88, "Mo1–O6": 2.07}, "bader_charge_e": -1.5, "bader_charges_e": {"Mo1": 1.96, "F2": -0.55, "F3": -0.64, "F4": -0.66, "F5": -0.56, "O6": -1.06}, "work_function_eV": {"the_layer_alone": 5.59, "with_it": 6.31}, "wavenumbers_cm-1": "78 88 117 144 154 181 214 229 256 315 337 404 450 463 492 517 632 645", "to_the_nearest_spectators_Å": ["F3–F(l) 2.41", "O6–F(l) 2.57", "F3–F(l) 2.63"], "structure_Å": "Mo1 0.00 0.00 2.14; F2 -1.10 -1.07 3.19; F3 -1.59 1.19 2.18; F4 0.94 1.80 2.02; F5 1.56 -0.41 3.09; O6 0.38 -1.79 1.17; Mo(s) -1.78 1.62 0.01; Mo(s) -0.88 -0.90 -0.19; Mo(s) 1.09 1.52 -0.07; Mo(s) 1.93 -1.03 -0.03; Mo(s) 0.07 -3.46 -0.08; F(l) -1.33 3.41 1.27; F(l) 2.90 -2.15 1.52; F(l) -3.98 0.24 1.64"}, "doubts": ["Some of these results are doubtful; see the notes after them."], "notes_on_the_results": {"doubts": ["In rev-vdW-DF2 1 of 6 starts of MoOF4* didn't stay as they were. The lowest of those became MoF4* + O*, 0.41 eV above the given state, which may be short-lived.", "On PET-MAD 55 of 112 starts of MoOF4* on the clean face broke up, so it may split as it lands. Its state is only the lowest that stayed whole."]}, "run_times": ["a search for a fragment's layers with the learned potential PET-MAD (90 atoms): 5,253 s on 16 vCPUs (AMD EPYC).", "anneals by molecular dynamics, and relaxations with a learned potential, and not DFT (76 atoms): 202 s on one shared H100.", "relaxations with a learned potential, and not DFT, 2 runs (76 to 82 atoms): 2 to 3 s each on one shared H100.", "rev-vdW-DF2 relaxation of a slab in our DFT code, 11 runs (76 to 82 atoms): 44 to 420 s each on 16 vCPUs (AMD EPYC, Intel Xeon).", "rev-vdW-DF2 single point on a slab in our DFT code, with a search for lower electronic states, 8 runs (76 to 82 atoms): 30 to 549 s each on 16 vCPUs (AMD EPYC, Intel Xeon).", "a search for a fragment's poses with the learned potential PET-MAD (70 atoms): 1,180 s on 16 vCPUs (AMD EPYC).", "a search for a fragment's poses among spectators with the learned potential PET-MAD (82 atoms): 408 s on 16 vCPUs (AMD EPYC).", "r²SCAN+rVV10 single point on a slab in our DFT code, with a search for lower electronic states, 4 runs (76 to 82 atoms): 131 to 311 s each on 16 vCPUs (AMD EPYC, Intel Xeon).", "optB88-vdW single point on a slab in our DFT code, with a search for lower electronic states, 4 runs (76 to 82 atoms): 52 to 164 s each on 16 vCPUs (AMD EPYC, Intel Xeon).", "RPBE single point on a slab in our DFT code, with a search for lower electronic states, 4 runs (76 to 82 atoms): 63 to 148 s each on 16 vCPUs (AMD EPYC, Intel Xeon).", "rev-vdW-DF2 force constants of an adsorbate by finite differences in our DFT code (82 atoms): 730 s on 16 vCPUs (Intel Xeon).", "rev-vdW-DF2 relaxation with a molecule's height held in our DFT code, with the learned potential PET-MAD choosing the steps, 2 runs (82 atoms): 199 to 862 s each on 16 vCPUs (AMD EPYC, Intel Xeon)."]}